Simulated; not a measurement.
{"formula": "ScSI", "space_group": "Pmmn", "property": "relaxed structure and ground state", "method": {"name": "PBE", "program": "dft", "in_general": "The crystal is relaxed with density functional theory in a plane-wave PAW code, using PBE, a GGA functional, with spin. DFT starts from a learned potential's guess (PET-MAD or PET-OMat) where that lies near the starting structure, and from the starting structure too where the guess goes far. A few collinear magnetic orders are tried wherever a moment survives, and the relaxation keeps the starting symmetry unless such an order lowers it. All this is at 0 K, for perfectly ordered crystals, without zero-point energy, spin–orbit coupling, a Hubbard U or long-range dispersion forces.", "caveats": ["Spin–orbit coupling, which is left out, may narrow this gap. In our tests on 207 iodides, pooled over methods from PBE and r²SCAN to hybrids and G₀W₀, it took 0.2 eV off the gap in the median, and up to 0.5."]}, "structure": {"origin_choice": 2, "cell": {"a": 3.924, "b": 5.099, "c": 10.067}, "sites": [["Sc", "2a", 0.25, 0.25, 0.1006], ["S", "2b", 0.25, 0.75, 0.0665], ["I", "2b", 0.25, 0.75, 0.6875]], "relaxed_in": "PBE", "starting_structure": "a calculated one, made by putting other elements into a structure from the Materials Project or the Crystallography Open Database and relaxing it with the learned potential PET-OMat", "before_relaxation": {"space_group": "Pmmn", "origin_choice": 2, "cell": {"a": 3.927, "b": 5.105, "c": 10.147}, "sites": [["Sc", "2a", 0.25, 0.25, 0.0992], ["S", "2b", 0.25, 0.75, 0.0671], ["I", "2b", 0.25, 0.75, 0.6909]]}}, "values": {"volume_Å3_per_atom": 33.57, "density_g_per_cm3": 3.36, "formation_energy_eV_per_atom": -1.663, "band_gap_eV": 1.78, "least_direct_gap_eV": 1.78, "magnetic_order": "none"}, "notes_on_the_results": {"notes": ["Relaxed ScSI: space group Pmmn, 6 atoms in the primitive cell, 33.57 Å³ per atom, 3.36 g/cm³", "Neighbours: Sc has 4 S (2 at 2.57 and 2 at 2.58 Å) and 2 I at 2.90 Å [ScS₄I₂ octahedron, angles 85 to 99°]. S has 4 Sc (2 at 2.57 and 2 at 2.58 Å). I has 2 Sc at 2.90 Å (85° apart). The shortest Sc–Sc distance is 3.80 Å.", "The strongest bonds, judged by their lengths, form layers, and the shortest contact between those is I–I at 4.96 Å.", "DFT ends in this structure both from the starting structure and from a learned potential's guess.", "Formation energy: −1.663 eV per atom, from hcp Sc (space group P6_3/mmc), orthorhombic S₈ (space group Fddd) and solid I₂ (space group Cmce).", "Magnetism: no moments survive from a start with parallel spins.", "Band gap (PBE): 1.78 eV, direct, at Γ. Spin–orbit coupling, which is left out, may narrow this gap. In our tests on 207 iodides, pooled over methods from PBE and r²SCAN to hybrids and G₀W₀, it took 0.2 eV off the gap in the median, and up to 0.5."]}, "run_times": {"this_calculation": ["PBE single point, 2 runs (6 atoms, 48 k-points, spin-polarised): 4 to 5 s each on 4 vCPUs (AMD EPYC).", "PBE relaxation, 5 runs (6 atoms): from 4 s (48 k-points, 2 steps) to 9 s (180 k-points, 4 steps) on 4 vCPUs (AMD EPYC), summing to 30 s.", "PBE single point with band energies, 2 runs (6 atoms, 48 k-points): 4 s (bands at 14 k-points) and 6 s (bands at 86 k-points) on 4 vCPUs (AMD EPYC).", "Together these used 3.3 vCPU-minutes."]}}